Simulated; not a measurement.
{"formula": "Ni4Pd5", "space_group": "Immm", "property": "electric field gradients and quadrupole couplings", "method": {"name": "r²SCAN", "program": "our DFT code", "known_error": "In our tests on 74 crystals, none a known magnet or with a U, 83 quadrupole couplings lay typically 10% from the measured ones, but small ones can be far off, and in four salts with nearly degenerate d orbitals Fe's Mössbauer splittings were mostly 1.6 to 3 times too large."}, "notes": ["The gradients are for atoms at rest. Vzz is the tensor's principal value of largest size. A coupling is the size of eQVzz/h, for the isotope's tabulated quadrupole moment Q (Stone, IAEA, INDC(NDS)-0833, 2021). A site's number counts its element's sites in the structure's order.", "The gradient at Ni is less sure than the known error says. In our repeats of gradients over 0.3 × 10²¹ V/m² that passed our other checks, our DFT code's and VASP's sizes differed by over a quarter at 17 of 48 sites of Ni and 12 of 44 of Ir, against 4% of all others.", "The gradients are those of the magnetic state, whose order, uneven filling of the orbitals or slight distortion can give a site a gradient or an asymmetry that the structure's symmetry forbids. Where it makes a site's atoms differ, the largest is given. An NQR line leaves out the hyperfine field of that order, which would split it.", "The remaining notes are on the crystal's structure and ground state.", "r²SCAN can give a metal moments that are too large, or that the real one lacks, and can choose the wrong order."], "caution": "Some of these results are doubtful; see the notes after them.", "structure": {"cell": {"a": 2.711, "b": 8.082, "c": 10.902}, "sites": [["Ni", "8l", 0, 0.3265, 0.3345], ["Pd", "2a", 0, 0, 0], ["Pd", "4g", 0, 0.331, 0], ["Pd", "4i", 0, 0, 0.3164]], "relaxed_in": "r²SCAN", "starting_structure": "a calculated one from the Alexandria database"}, "values": {"sites": {"Ni": {"Vzz_1e21_V_per_m2": 1.52, "asymmetry": 0.16, "Vzz_axis": "at 57° to its shortest bond (to Pd)", "isotope": "61Ni", "quadrupole_coupling_size_MHz": 5.97, "highest_NQR_line_MHz": 3.0}, "Pd1": {"Vzz_1e21_V_per_m2": 1.4, "asymmetry": 0.35, "isotope": "105Pd", "quadrupole_coupling_size_MHz": 22.3, "highest_NQR_line_MHz": 6.54}, "Pd2": {"Vzz_1e21_V_per_m2": -1.61, "asymmetry": 0.96, "isotope": "105Pd", "quadrupole_coupling_size_MHz": 25.6, "highest_NQR_line_MHz": 6.82}, "Pd3": {"Vzz_1e21_V_per_m2": -1.5, "asymmetry": 0.32, "isotope": "105Pd", "quadrupole_coupling_size_MHz": 24.0, "highest_NQR_line_MHz": 7.06}}}, "ground_state": {"method": "r²SCAN", "program": "our DFT code", "energy_above_hull_meV_per_atom": 30, "magnetic_order": "ferromagnetic"}, "notes_on_the_results": {"notes": ["By Löwdin's projections, Ni's d orbitals hold 8.70 electrons, and dxy + dx²−y² − (dxz + dyz)/2 − dz² is +0.05, with z along the axis of Vzz. These counts move charge from anions to cations, so they compare only between sites with like neighbours, and to about 0.03 electron. A positive imbalance makes Vzz more positive, but uneven p orbitals, which aren't counted, often outweigh it.", "The gradient at Pd1, Pd2 and Pd3 is what is left of large parts that cancel. In our repeats of gradients over 0.3 × 10²¹ V/m² that passed our other checks, our DFT code's and VASP's sizes differed by over a quarter at 3 of 36 sites of Pd and 12 of 55 of Pt.", "At Pd1, Pd2 and Pd3, a coarser mesh of k-points may change the gradient by up to a quarter, or by 0.04 × 10²¹ V/m² where it is small.", "Where the asymmetry is near 1, Vzz's sign and axis say little."]}, "run_times": {"this_property": ["Our DFT code, r²SCAN single point with electric field gradients, 2 runs (9 atoms, spin-polarised): 1.8 min (1,536 k-points) and 3.2 min (3,456 k-points) on 16 vCPUs (AMD EPYC).", "Our DFT code, r²SCAN single point (9 atoms, 864 k-points, spin-polarised): 55 s on 16 vCPUs (AMD EPYC).", "Together these used 95 vCPU-minutes."]}}